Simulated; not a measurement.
{"formula": "Cu2HgSiSe2S2", "space_group": "C2", "property": "surface energy and band edges", "of": {"face": "(0 0 1)", "terminations": ["Se, with Cu at 0.66 Å beneath it as cut", "Hg, with Se at 0.73 Å beneath it as cut"]}, "method": {"name": "r²SCAN on a slab", "program": "dft"}, "notes": ["The cut breaks 6.0 Cu–Se (2.45 Å), 3.0 Hg–S (2.61 Å) and 3.0 Hg–Se (2.66 Å) bonds per nm², for the two new faces together.", "The slab's two sides differ, so its energy and stress are their means, and any pair of numbers is in the order of the terminations.", "The slab is bare and stoichiometric. A learned potential (PET-OMat) chose its cut.", "The values leave out spin–orbit coupling.", "The remaining notes are on the crystal's structure and ground state.", "r²SCAN puts Cu's and Ag's filled d levels too high, so such a compound's gap is typically 0.6 to 1.1 eV too narrow, and can close."], "caution": "Some of these results are doubtful; see the notes after them.", "structure": {"cell": {"a": 11.9, "b": 5.605, "c": 5.613, "beta": 117.3}, "sites": [["Cu", "4c", 0.2502, 0, 0.2799], ["Hg", "2a", 0, 0.506, 0], ["Si", "2b", 0, 0.0208, 0.5], ["Se", "4c", 0.1362, 0.79, 0.8533], ["S", "4c", 0.1277, 0.2273, 0.4072]], "relaxed_in": "r²SCAN", "starting_structure": "a calculated one from the Open Quantum Materials Database", "slab": {"atoms": 40, "thickness_A": 24.9, "surface_cell": {"a": 5.61, "b": 6.58, "gamma": 64.8}}}, "values": {"mean_surface_energy_J_per_m2": null, "ionisation_energy_eV": null, "electron_affinity_eV": null}, "ground_state": {"method": "r²SCAN", "program": "dft", "energy_above_hull_meV_per_atom": 21, "magnetic_order": "none"}, "notes_on_the_results": {"notes": ["As cut, the slab has an electric field inside, from a polar cut or from charge that passes between its sides, and it wasn't relaxed. Another termination of this face needn't have one. Such a field tilts a slab's levels, and makes its energy depend on its thickness. So its figures are unreliable, and none is given as a value."], "on_the_method": {"known_error": "None applies, since it gives no value."}}, "run_times": {"this_property": ["The learned potential PET-OMat, first guess at the structure, which DFT may not use (8 atoms): 11 s on 4 vCPUs (AMD EPYC).", "The learned potential PET-OMat, screening and relaxations of candidate slabs, 3 runs (at most 128 atoms): from 58 s (1 face) to 5.6 min (15 faces) on 16 vCPUs, summing to 7.5 min.", "r²SCAN relaxation in a fixed cell (24 atoms, 16 k-points, cell with vacuum, 5 steps): 88 s on 4 vCPUs (Intel Xeon 6975P-C).", "r²SCAN relaxation in a fixed cell, 7 runs (cell with vacuum): from 33 s (32 atoms, 16 k-points, 5 steps) to 3.2 min (80 atoms, 12 k-points, 6 steps) on 16 vCPUs, summing to 13 min.", "r²SCAN single point, 8 runs: from 16 s (8 atoms, 175 k-points) to 2.0 min (16 atoms, 105 k-points) on 4 vCPUs, summing to 6.3 min.", "r²SCAN single point, 20 runs: from 15 s (32 atoms, 25 k-points, cell with vacuum) to 6.3 min (80 atoms, 54 k-points, cell with vacuum) on 16 vCPUs, summing to 34 min.", "r²SCAN single point (48 atoms, 15 k-points, cell with vacuum): 4 s on one H100 GPU.", "r²SCAN single point with band energies, 4 runs (cell with vacuum): from 59 s (32 atoms, 25 k-points, bands at 28 k-points) to 4.0 min (80 atoms, 15 k-points, bands at 17 k-points) on 16 vCPUs (AMD EPYC), summing to 11 min.", "r²SCAN single point with band energies (8 atoms, 5×5×5 k-mesh, bands at 1 k-point): 17 s on 4 vCPUs (AMD EPYC).", "HSE06 single point with band energies (8 atoms, 5×5×5 k-mesh, bands at 5 k-points): 44 s on 16 vCPUs (AMD EPYC).", "HSE06 single point, 3 runs (cell with vacuum): from 68 s (24 atoms, 9 k-points) to 2.9 min (48 atoms, 6 k-points) on 16 vCPUs (AMD EPYC), summing to 6.8 min.", "Together these used 20 vCPU-hours and 4 s of an H100.", "These runs were for 6 cuts of its faces together."]}}